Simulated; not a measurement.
{"formula": "CsCeCl5", "space_group": "C2/c", "property": "orbital make-up of the electronic states", "method": {"name": "r²SCAN+rVV10, with Löwdin's projections of the states", "program": "our DFT code", "known_error": "In our tests on 61 crystals, our DFT code and VASP agreed within 0.05 eV on a centre and 1 point on a share nine times in ten, but another choice of orbitals often changes a share by 10 to 60% of itself, and typically moves a centre by 0.1 eV, or by 0.3 for an early metal's d and 0.7 for a metal's p."}, "notes": ["Our DFT code projects the states on free atoms' orbitals, made orthogonal by Löwdin's method, and our own script averages over energy, so counts and shares are approximate.", "A shell's centre is the mean energy of the middle 80% of its filled states, over all its element's atoms, and its marks are the means around their 10% and 90% points. Its count includes its share of the bonds, so a formally empty shell has one too.", "Energies are from the valence-band top, and states are counted down to −12 eV, or −17 for Cs 5p, Ce 5d and Cl 3p. A shell may have gaps between its marks, so its centre is a mean and needn't be a level. Weight in a distant band can pull a mark far out, and the centre too.", "The shares of the highest filled and the lowest empty state are means over any states that are degenerate with them. Those within 0.3 eV can differ, since a flatter band nearby can outweigh that state.", "The rest of the states lies in shells that aren't named, such as most elements' outer s, or in no orbital, as between the atoms. Most metals' empty p shells aren't projected on, so their neighbours' counts and shares take in part of that weight.", "The empty d shell of Cs isn't projected on, so the other atoms' shares take in part of that weight.", "The d shell of Ce is wide enough to take in part of the neighbours' states, so its weight in the filled states can be too high.", "These states are calculated without spin–orbit coupling, which would split Ce 4f and Cs 5p.", "The remaining notes are on the crystal's structure and ground state.", "The gap of a halide in r²SCAN+rVV10 is typically 25 to 35% too narrow, by our tests."], "caution": "The crystal's structure or ground state is in some doubt; see the notes after the results.", "values": {"filled_shells": {"Cs 5p": {"electrons_per_atom": 6.0, "centre_eV": -5.86, "lower_mark_eV": -5.9, "upper_mark_eV": -5.7}, "Ce 5d": {"electrons_per_atom": 2.0, "centre_eV": null, "lower_mark_eV": null, "upper_mark_eV": -1.0}, "Ce 4f": {"electrons_per_atom": 1.0, "centre_eV": -0.73, "lower_mark_eV": -1.5, "upper_mark_eV": -0.3}, "Cl 3p": {"electrons_per_atom": 5.4, "centre_eV": -1.2, "lower_mark_eV": -2.3, "upper_mark_eV": -0.3}}, "shares_within_0.3_eV_of_the_valence_band_top_percent": {"Cl 3p": 94, "Ce 4f": 4, "Ce 5d": 1, "the rest": 1}, "shares_within_0.3_eV_of_the_conduction_band_bottom_percent": {"Ce 4f": 96, "Cl 3p": 4}, "shares_of_the_highest_filled_state_percent": {"Cl 3p": 96, "Ce 4f": 3, "the rest": 1}, "shares_of_the_lowest_empty_state_percent": {"Ce 4f": 100}}, "structure": {"cell": {"a": 12.028, "b": 7.427, "c": 11.139, "beta": 116.5}, "sites": [["Cs", "4e", 0, 0.502, 0.25], ["Ce", "4a", 0, 0, 0], ["Cl", "4e", 0, 0.0132, 0.25], ["Cl", "8f", 0.1438, 0.2771, 0.0636], ["Cl", "8f", 0.1794, 0.2249, 0.5991]], "relaxed_in": "r²SCAN+rVV10", "starting_structure": "a calculated one from the Alexandria database"}, "ground_state": {"method": "r²SCAN+rVV10", "program": "our DFT code", "energy_above_hull_meV_per_atom": 57, "magnetic_order": "none"}, "notes_on_the_results": {"notes": ["Part of Ce 5d lies far down, among the s bands, which pull its lower mark down to −13.5 eV, and can pull its centre too, which comes out at −3.67 eV, so neither is given as a value.", "The highest energy at which Cs 5p holds most of the states is −5.74 eV, and the next band begins 2.60 eV above that.", "The remaining notes are on the crystal's structure and ground state.", "The crystal's relaxation moved far from the starting structure."]}, "run_times": {"this_property": ["Our DFT code, r²SCAN+rVV10 single point with density of states (14 atoms, 5×5×5 k-mesh, 10×10×10 k-mesh for the density of states): 65 s on 16 vCPUs (AMD EPYC)."]}}